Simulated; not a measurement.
{"formula": "Na3In2(PO4)3", "space_group": "C2/c", "property": "orbital make-up of the electronic states", "method": {"name": "r²SCAN, with Löwdin's projections of the states", "program": "our DFT code", "known_error": "In our tests on 61 crystals, our DFT code and VASP agreed within 0.05 eV on a centre and 1 point on a share nine times in ten, but another choice of orbitals often changes a share by 10 to 60% of itself, and typically moves a centre by 0.1 eV, or by 0.3 for an early metal's d and 0.7 for a metal's p."}, "notes": ["Our DFT code projects the states on free atoms' orbitals, made orthogonal by Löwdin's method, and our own script averages over energy, so counts and shares are approximate.", "A shell's centre is the mean energy of the middle 80% of its filled states, over all its element's atoms, and its marks are the means around their 10% and 90% points. Its count includes its share of the bonds, so a formally empty shell has one too.", "What a shell has below the lowest energy that is counted, as in the 2s bands of N, O and F, is left out, so its count can be short.", "Energies are from the valence-band top, and states are counted down to −12 eV, or −17 for In 5s. A shell may have gaps between its marks, so its centre is a mean and needn't be a level. Weight in a distant band can pull a mark far out, and the centre too.", "The shares of the highest filled and the lowest empty state are means over any states that are degenerate with them. Those within 0.3 eV can differ, since a flatter band nearby can outweigh that state.", "These states are calculated without spin–orbit coupling, which would split In 5p.", "The remaining notes are on the crystal's structure and ground state.", "The gap in r²SCAN is typically 20 to 30% too narrow, by our tests."], "caution": "Some of these results are doubtful; see the notes after them.", "structure": {"cell": {"a": 12.454, "b": 12.787, "c": 6.605, "beta": 114.15}, "sites": [["Na", "4a", 0, 0, 0], ["Na", "4e", 0, 0.2241, 0.25], ["Na", "4e", 0, 0.5171, 0.25], ["In", "8f", 0.2276, 0.3439, 0.1561], ["P", "4e", 0, 0.7738, 0.25], ["P", "8f", 0.2388, 0.3982, 0.634], ["O", "8f", 0.051, 0.2971, 0.9561], ["O", "8f", 0.0889, 0.1518, 0.7162], ["O", "8f", 0.1365, 0.0764, 0.3316], ["O", "8f", 0.1648, 0.4983, 0.6224], ["O", "8f", 0.1708, 0.3368, 0.4171], ["O", "8f", 0.2377, 0.3291, 0.8288]], "relaxed_in": "r²SCAN", "starting_structure": "a calculated one from the Materials Project"}, "values": {"filled_shells": {"In 5s": {"electrons_per_atom": 0.5, "centre_eV": -5.97, "lower_mark_eV": -8.3, "upper_mark_eV": -2.7}, "In 5p": {"electrons_per_atom": 0.7, "centre_eV": -4.44, "lower_mark_eV": -7.5, "upper_mark_eV": -2.0}, "P 3p": {"electrons_per_atom": 1.1, "centre_eV": -4.71, "lower_mark_eV": -6.0, "upper_mark_eV": -2.6}, "O 2p": {"electrons_per_atom": 5.0, "centre_eV": -2.46, "lower_mark_eV": -5.9, "upper_mark_eV": -0.3}}, "shares_within_0.3_eV_of_the_valence_band_top_percent": {"O 2p": 98, "the rest": 2}, "shares_within_0.3_eV_of_the_conduction_band_bottom_percent": {"In 5s": 40, "O 2p": 8, "P 3p": 1, "In 5p": 1, "the rest": 50}, "shares_of_the_highest_filled_state_percent": {"O 2p": 98, "the rest": 2}, "shares_of_the_lowest_empty_state_percent": {"In 5s": 39, "O 2p": 5, "P 3p": 1, "In 5p": 1, "the rest": 54}}, "ground_state": {"method": "r²SCAN", "program": "our DFT code", "energy_above_hull_meV_per_atom": 0, "magnetic_order": "none"}, "notes_on_the_results": {"notes": ["The rest of the states lies in shells that aren't named, such as most elements' outer s, or in no orbital, as between the atoms. At the conduction-band bottom it is so large that the named shells are a poor description. Most metals' empty p shells aren't projected on, so their neighbours' counts and shares take in part of that weight.", "The remaining notes are on the crystal's structure and ground state.", "Learned potentials relaxed some other structures of this formula and put them higher, and DFT didn't calculate them, so one may still be lower."]}, "run_times": {"this_property": ["Our DFT code, r²SCAN single point with density of states (40 atoms, 36 k-points, 441-point k-mesh for the density of states): 79 s on 16 vCPUs (AMD EPYC)."]}}